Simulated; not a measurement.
{"formula": "Y3Al5O12", "space_group": "Ia-3d", "property": "relaxed structure and ground state", "method": {"name": "PBEsol", "program": "dft", "in_general": "The crystal is relaxed with density functional theory in a plane-wave PAW code, using PBEsol, a GGA functional, with spin. DFT starts from a learned potential's guess (PET-MAD or PET-OMat) where that lies near the starting structure, and from the starting structure too where the guess goes far. A few collinear magnetic orders are tried wherever a moment survives, and the relaxation keeps the starting symmetry unless such an order lowers it. All this is at 0 K, for perfectly ordered crystals, without zero-point energy, spin–orbit coupling, a Hubbard U or long-range dispersion forces."}, "structure": {"cell": {"a": 11.992}, "sites": [["Y", "24c", 0.125, 0, 0.25], ["Al", "16a", 0, 0, 0], ["Al", "24d", 0.375, 0, 0.25], ["O", "96h", 0.0301, 0.0513, 0.649]], "relaxed_in": "PBEsol", "starting_structure": "a measured one from the Crystallography Open Database", "before_relaxation": {"space_group": "Ia-3d", "cell": {"a": 12}, "sites": [["Y", "24c", 0.125, 0, 0.25], ["Al", "16a", 0, 0, 0], ["Al", "24d", 0.375, 0, 0.25], ["O", "96h", 0.0303, 0.0506, 0.6488]]}}, "values": {"volume_Å3_per_atom": 10.78, "density_g_per_cm3": 4.57, "formation_energy_eV_per_atom": -3.347, "band_gap_eV": 4.51, "least_direct_gap_eV": 4.51, "magnetic_order": "none"}, "measured": ["Measured at an unlisted temperature: a = 12.000 Å (Dobrzycki et al., Inorganic Chemistry, 2004; COD 4312143). The relaxed volume is 0.2% smaller. In the measured cell, the relaxed fractional coordinates put every atom within 0.01 Å of its measured place."], "notes_on_the_results": {"notes": ["Relaxed Y₃Al₅O₁₂: space group Ia-3d, 80 atoms in the primitive cell, 10.78 Å³ per atom, 4.57 g/cm³", "Neighbours: Y has 8 O (4 at 2.30 and 4 at 2.43 Å). Al1 has 6 O at 1.92 Å [AlO₆ octahedron, angles 86 to 94°]. Al2 has 4 O at 1.77 Å [AlO₄ tetrahedron, angles 100 to 114°]. O has 2 Al at 1.77 and 1.92 Å (130° apart) and 2 Y at 2.30 and 2.43 Å. The shortest Y–Al distance is 3.00 Å, Al–Al 3.35 Å and Y–Y 3.67 Å.", "Formation energy: −3.347 eV per atom, from hcp Y (space group P6_3/mmc), fcc Al (space group Fm-3m) and O₂ molecules.", "Magnetism: no moments survive from a start with parallel spins.", "Band gap (PBEsol): 4.51 eV, direct, at Γ."]}, "run_times": {"this_calculation": ["The learned potential PET-MAD, first guess at the structure, which DFT may not use (80 atoms): 15 s on 4 vCPUs (AMD EPYC).", "PBEsol single point, 2 runs (80 atoms): 8 s (3×3×3 k-mesh, spin-polarised) and 11 s (4×4×4 k-mesh) on 16 vCPUs.", "PBEsol relaxation (80 atoms, 3×3×3 k-mesh, 5 steps): 21 s on 16 vCPUs (Intel Xeon).", "PBEsol single point with band energies, 3 runs (80 atoms, 3×3×3 k-mesh): from 8 s to 30 s (both of those: bands at 8 k-points) on 16 vCPUs, summing to 47 s.", "Together these used 24 vCPU-minutes."]}}